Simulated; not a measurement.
{"formula": "BrCl", "space_group": "Cmcm", "property": "spontaneous polarisation and its reversal", "method": {"name": "the symmetry of the structure as r²SCAN+rVV10 relaxed it, within 0.03 Å", "program": "dft", "known_error": "A shallow polar well can be lost in this method, as that of SbSI, a real ferroelectric, was in our tests."}, "notes": ["The remaining notes are on the crystal's structure and ground state.", "The gap of a halide in r²SCAN+rVV10 is typically 25 to 35% too narrow, by our tests."], "structure": {"cell": {"a": 6.391, "b": 4.568, "c": 7.703}, "sites": [["Br", "4a", 0, 0, 0], ["Cl", "4c", 0, 0.3131, 0.25]], "relaxed_in": "r²SCAN+rVV10", "starting_structure": "a calculated one from the Materials Project"}, "values": {"spontaneous_polarisation_μC_per_cm2": 0}, "ground_state": {"method": "r²SCAN+rVV10", "program": "dft", "energy_above_hull_meV_per_atom": 0, "magnetic_order": "none"}, "notes_on_the_results": {"notes": ["The polar starting structure relaxes into one that isn't polar, and so has nothing to reverse.", "The remaining notes are on the crystal's structure and ground state.", "The crystal's relaxation began in space group Cmc2_1 with 4 atoms in the primitive cell, and ended within 0.03 Å of the higher symmetry of space group Cmcm."]}}